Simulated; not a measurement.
{"formula": "Cd5TeS4", "space_group": "I-4m2", "property": "point defect", "of": {"defect": "Te on S's site", "site": ["S", "4f", 0, 0.5, 0.6418]}, "method": {"name": "r²SCAN+rVV10 supercell at one k-point, searched from several starting structures in PBEsol, corrected for its size, and set against HSE06's band edges", "program": "VASP 6.6.1, with our DFT code for the band edges and the permittivity, and pydefect 0.10.1 for the correction"}, "notes": ["Charges from +2 to −2 were calculated, in a supercell of 50 atoms whose images lie 9.5 Å apart. There, at one mean-value k-point, away from Γ, VASP relaxed 17 defect structures with PBEsol, and then, with r²SCAN+rVV10, the best at each charge that the defect held. A relaxation stops, often at its first step in the second functional, once it is predicted to gain under 4 meV more in the first or 8 meV in the second, and that gain is counted. One that runs out of steps may have up to 50 meV left. The size correction (after Kumagai and Oba) uses a static permittivity of 9.4 to 9.6 by axis. Of two sites it is on the one that is lowest at a charge of 0, by 0.10 eV in PBEsol. Its other charges were started only there, and on another site its levels may differ.", "An electron that might trap itself beside it wasn't sought. Only the nearest neighbours are listed, so longer bonds may be left out.", "The remaining notes are on the crystal's structure and ground state.", "Without spin–orbit coupling, a narrow gap in r²SCAN+rVV10 of a compound of Sb, Te, Hg or Tl can be too wide as well as too narrow.", "With spin–orbit coupling a gap in r²SCAN+rVV10 is usually too narrow, so it needn't be nearer the real one than the gap without."], "caution": "Some of these results are doubtful; see the notes after them.", "values": {"host_band_gap_eV": 1.38, "stable_charges": [0], "transition_levels": [], "formation_energy_with_fermi_level_at_valence_band_top_eV": {"0": 0.11}, "formation_energy_with_fermi_level_in_mid_gap_eV": 0.11, "growth_for_these_energies": {"favours_the_defect": "most", "chemical_potentials_from_elements_at_0_K_eV": {"Te": -1.03, "S": -1.57}, "in_equilibrium_with": ["the phases into which the crystal would decompose, in its place", "solid CdS from the Materials Project", "solid CdTe from the Materials Project"]}}, "structure": {"cell": {"a": 4.256, "c": 29.538}, "sites": [["Cd", "2a", 0, 0, 0], ["Cd", "4e", 0, 0, 0.1896], ["Cd", "4e", 0, 0, 0.4056], ["Te", "2c", 0, 0.5, 0.25], ["S", "4f", 0, 0.5, 0.0472], ["S", "4f", 0, 0.5, 0.6418]], "relaxed_in": "r²SCAN+rVV10", "starting_structure": "a calculated one from the Materials Project"}, "ground_state": {"method": "r²SCAN+rVV10", "program": "our DFT code", "energy_above_hull_meV_per_atom": 23, "magnetic_order": "none"}, "notes_on_the_results": {"notes": ["Aligned by the mean electrostatic potential, HSE06's valence-band top lies 0.24 eV below r²SCAN+rVV10's, and its conduction-band bottom 0.24 eV above r²SCAN+rVV10's, whose gap is 0.89 eV with the supercell's settings. These values leave out spin–orbit coupling, which narrows the ground state's gap by 0.15 eV. Unless it is said below, a deep level stays put while those edges move, so its depth changes by that edge's shift.", "The defect is neutral at every Fermi level, with no level in the gap.", "At a charge of 0, it has 4 Cd at 2.77 to 2.80 Å, where S had 4 Cd at 2.55 Å.", "These energies put the crystal 23 meV per atom above its competing phases of other formulas, which is within the functional's error, so it is taken as level with them, which narrows the chemical potentials' range or fixes them.", "With the Fermi level at the valence-band top, the formation energy is 1.42 eV at a charge of +2. By these runs that charge is never stable, and in a larger cell the defect may not keep it.", "The remaining notes are on the crystal's structure and ground state.", "Learned potentials relaxed some other structures of this formula and put them higher, and DFT didn't calculate them, so one may still be lower."], "on_the_method": {"known_error": "This sort of defect wasn't checked systematically, but donors' levels deeper than 0.1 eV were 0.4 eV from measured ones on average, and anion vacancies' 0.6 eV; formation energies were 0.5 eV off for Schottky and Frenkel pairs, nearly all in halides, and a like calculation of neutral oxygen vacancies was 0.8 eV off."}}, "run_times": {"this_property": ["Our DFT code, r²SCAN single point, 2 runs (10 atoms): 16 s (49 k-points) and 19 s (144 k-points) on 4 vCPUs.", "Our DFT code, r²SCAN single point with band energies, 2 runs (10 atoms, 100 k-points): 25 s (bands at 16 k-points) and 37 s (bands at 75 k-points) on 4 vCPUs (AMD EPYC).", "Our DFT code, HSE06 single point with band energies (10 atoms, 81 k-points, bands at 1 k-point): 1.8 min on 16 vCPUs (Intel Xeon).", "Our DFT code, r²SCAN single point with band energies (10 atoms, 81 k-points, bands at 4 k-points): 7 s on 4 vCPUs (AMD EPYC 9R45).", "Our DFT code, r²SCAN DFPT Γ-point phonons, permittivity and Born charges with their ground state (10 atoms, 100 k-points, 675-point k-mesh for the density and further k-points of its own for the field's response): 9 s on one H100 GPU.", "pydefect, finite-size charge corrections, 13 runs: 2 to 4 s each on 4 vCPUs (AMD EPYC), summing to 28 s.", "Its runs, timed or not, include those on the perfect crystal, and any on an element, but not those behind its hull of competing phases."]}}